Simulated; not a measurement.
{"formula": "NaTl3In4I8", "space_group": "R-3m", "property": "Bader charges", "method": {"name": "r²SCAN+rVV10, with Bader's analysis of the density", "program": "our DFT code", "known_error": "In our tests on over 100 crystals, our DFT code's and VASP's mean charges of an element differed by 0.01 e in the median, and by about 0.3 e at most, in perchlorates, where our DFT code's match a calculation with all the electrons."}, "notes": ["Sites are numbered by element in the order of the structure's list, and are given only where an element's atoms differ by 0.05 e or more.", "A Bader charge is not an oxidation state: in a salt it's usually smaller, and in an alloy it also counts how the atoms share the space.", "Our own script averages the atoms' charges, and gives any maximum of the density on a bond between two like atoms of a non-metal or metalloid to those atoms.", "The values leave out spin–orbit coupling.", "The remaining notes are on the crystal's structure and ground state.", "Without spin–orbit coupling, the gap in r²SCAN+rVV10 of a halide of Tl or Pb is typically about 10% too narrow.", "With spin–orbit coupling a gap in r²SCAN+rVV10 is usually too narrow, so it needn't be nearer the real one than the gap without."], "structure": {"cell": {"a": 9.717, "c": 23.77}, "sites": [["Na", "3a", 0, 0, 0], ["Tl", "9e", 0.5, 0, 0], ["In", "3b", 0, 0, 0.5], ["In", "9d", 0.5, 0, 0.5], ["I", "6c", 0, 0, 0.2489], ["I", "18h", 0.1602, 0.8398, 0.0811]], "relaxed_in": "r²SCAN+rVV10", "starting_structure": "a calculated one from the Alexandria database"}, "values": {"mean_charges_e": {"Na": 0.88, "Tl": 0.57, "In": 0.64, "I": -0.64}, "charges_of_unlike_sites_e": {"I1": -0.6, "I2": -0.65}, "mean_basin_volumes_Å3": {"Na": 11.1, "Tl": 33.2, "In": 32.4, "I": 51.0}}, "ground_state": {"method": "r²SCAN+rVV10", "program": "our DFT code", "energy_above_hull_meV_per_atom": 48, "magnetic_order": "none"}, "run_times": {"this_property": ["Our DFT code, r²SCAN+rVV10 single point with Bader charges (16 atoms, 4×4×4 k-mesh): 58 s on 4 vCPUs (Intel Xeon)."]}}